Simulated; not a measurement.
{"formula": "Si", "space_group": "Fd-3m", "property": "relaxed structure and ground state", "method": {"name": "vdW-DF-cx", "program": "VASP 6.6.1", "in_general": "The crystal is relaxed with density functional theory in VASP, a plane-wave PAW code, using vdW-DF-cx, a nonlocal van der Waals functional, with spin. DFT starts from a learned potential's guess (PET-MAD or PET-OMat) where that lies near the starting structure, and from the starting structure too where the guess goes far. A few collinear magnetic orders are tried wherever a moment survives, and the relaxation keeps the starting symmetry unless such an order lowers it. All this is at 0 K, for perfectly ordered crystals, without zero-point energy, spin–orbit coupling or a Hubbard U. VASP gives the energies, forces and stresses, and our own optimiser moves the atoms and the cell, with the stress corrected for the finite cutoff."}, "values": {"volume_Å3_per_atom": 20.21, "density_g_per_cm3": 2.31, "formation_energy_eV_per_atom": 0.0, "band_gap_eV": 0.55, "least_direct_gap_eV": 2.55, "magnetic_order": "none"}, "structure": {"origin_choice": 2, "cell": {"a": 5.448}, "sites": [["Si", "8a", 0.125, 0.125, 0.125]], "relaxed_in": "vdW-DF-cx", "starting_structure": "a measured one from the Crystallography Open Database", "before_relaxation": {"space_group": "Fd-3m", "origin_choice": 2, "cell": {"a": 5.431}, "sites": [["Si", "8a", 0.125, 0.125, 0.125]]}}, "measured": ["Measured at an unlisted temperature: a = 5.431 Å (Nyman et al., Journal of the American Chemical Society, 2009; COD 4104917). The relaxed volume is 0.9% larger."], "notes_on_the_results": {"notes": ["Relaxed Si: space group Fd-3m, 2 atoms in the primitive cell, 20.21 Å³ per atom, 2.31 g/cm³", "Neighbours: Si has 4 Si at 2.36 Å [tetrahedron].", "Formation energy: 0.000 eV per atom, from Si (space group Fd-3m).", "Magnetism: no moments survive from a start with parallel spins.", "Band gap (vdW-DF-cx): 0.55 eV, indirect, from Γ to a point near k = (0.86, 0, 0). The least direct gap is 2.55 eV, at Γ. Here k is in the reciprocal axes of the conventional cell."]}, "run_times": {"this_calculation": ["VASP, vdW-DF-cx single point, 2 runs (2 atoms): 7 s (5×5×5 k-mesh, spin-polarised, light settings) and 7 s (8×8×8 k-mesh) on 16 vCPUs (AMD EPYC).", "The learned potential PET-OMat, finite-difference Hessian to precondition DFT's relaxation (2 atoms): 11 s on 4 vCPUs (AMD EPYC).", "VASP, vdW-DF-cx relaxation (2 atoms, 6×6×6 k-mesh, 3 steps): 14 s on 16 vCPUs (AMD EPYC).", "VASP, vdW-DF-cx single point with band energies (2 atoms, 8×8×8 k-mesh, bands at 139 k-points): 13 s on 16 vCPUs (AMD EPYC).", "Together these used 12 vCPU-minutes."]}}